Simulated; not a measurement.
{"subject": "Diffusion of one Cu adatom at a close-packed step, with Ni in every second site of its edge, of Cu(100)", "series": ["Cu adatoms at a close-packed step of Cu(100), with a solute in its edge, in which the solute changes"], "substrate": "The cell has Cu₇₈Ni₂ and one adatom, in 10.07 × 11.54 Å at 84°, and is 22.9 Å high. It was cut from the fcc crystal (a = 3.561 Å in r²SCAN+rVV10), with close-packed rows along x, and its lowest 40 atoms are held. The slab is the vicinal (9 1 1) face, whose straight steps have no kinks and lie only four or five rows apart. The added element's arrangement is a chosen model, and wasn't compared with others, such as mixed, clustered or misfitted ones. The clean slab was relaxed in each semilocal method, also from one random shake, which found nothing lower by over 0.02 eV. No other reconstruction was tried, whatever the real face does.", "method": {"r²SCAN+rVV10": "Plane-wave PAW in the DFT code, with a cutoff of 510 eV (the middle of a smooth one), 3 × 3 k-points centred on Γ, Gaussian smearing of 0.15 eV extrapolated to zero, and a dipole correction. Sites and saddles were run without spin, unless a test of each found a lower magnetic state. Each site and saddle is converged to 0.03 eV/Å on DFT's own forces, and each saddle's DFT curvature along its path is negative or nearly zero, unless a doubt says otherwise. Forces had an SCF tolerance of 1e-6 eV an atom, which is looser than the default. Each energy had the default, and the program's search for lower electronic states.", "PBEsol": "Converged in the same way at its own lattice constant (+0.1%), with a cutoff of 420 eV. Its points began at r²SCAN+rVV10's, and it had no search of its own for other sites or paths.", "RPBE": "Converged in the same way at its own lattice constant (+3.2%), with a cutoff of 420 eV. Its points began at r²SCAN+rVV10's, and it had no search of its own for other sites or paths.", "search": "The learned potential PET-OMat-S v1.0.0 and then PET-OMAD-S v1.0.0, corrected to this case's 52 r²SCAN+rVV10 points, proposed the structures. From 35 unlike places it found 8 sites and traced 14 paths between sites, and 4 exchanges with one surface atom, of which DFT followed the lowest if it came within about 0.6 eV of the hops. Every energy here is DFT's, but which sites a saddle joins, and the stability of each point in other directions, rest on that corrected potential.", "left_out": "The energies have no zero-point or thermal part, and no spin–orbit coupling. The cell is neutral, and the surface has no defects but those named."}, "known_errors": ["Against 5 measured barriers along steps, r²SCAN+rVV10's median error is 35% (0.27 eV), and against 10 measured Ehrlich–Schwoebel barriers it is 0.15 eV (120% of their mean size), with 0.68 eV the worst. PBEsol's are 39% and 136%, and RPBE's 30% and 98%. Always guessing the median measured value would err by 18% and 0.05 eV (44%), so both miss our marks. It was noticed afterwards that one measured descent probably counts from a trap at the step's brink. Counted so, r²SCAN+rVV10's median error falls to 0.10 eV (85%), which still misses. Real steps have kinks, at which descent can be easier. On flat faces, mostly of metals, r²SCAN+rVV10's barriers have a median error of 26% against 87 measurements, which misses our mark of 20%.", "Against 26 measured adsorption energies of metal atoms, nearly all on metals, r²SCAN+rVV10's median error is 26% (0.53 eV; always guessing the measured median gives 15%), and it binds too strongly in 21. That misses our mark of 10%.", "A harder search from other starts, begun on another potential, was made for 7 random cases of this sort (1 slower one had not ended, and may do worse). It changed none of 27 barriers by over 0.03 eV, and 1 more had a value in only one of the searches. Rearranged structures are only met by chance, and it met one over 0.1 eV below the usual search's lowest in none of those cases.", "In 4 random cases at steps, one more layer with a finer k-mesh and more vacuum changed barriers by a mean of 0.02 eV (4% of their mean size) and at most 0.05 eV, and adsorption energies by a mean of 0.01 eV (1% or less of their mean size) and at most 0.01 eV. It changed one case's Ehrlich–Schwoebel barriers by more, from +0.09 to -0.06 eV by a hop, and from -0.07 to -0.16 by exchange. Wider terraces weren't tried. "], "meanings": "An adsorption energy is from the clean slab and the free atom, and is negative where the atom binds. The terrace's hop runs along the step, between the first and second rows behind the edge's own. A barrier for descending counts from the lowest site at the brink, or from the terrace's if the brink has none. An Ehrlich–Schwoebel barrier is the descent's saddle less that of the terrace's hop. In an exchange the adatom takes the place of an atom of the edge, and pushes it out to the step's foot. Exchange on the terrace and along the foot isn't covered, though on some (100) faces it is the terrace's easier move.", "energies_eV": {"barrier for hopping on the terrace": {"r²SCAN+rVV10": 0.628, "PBEsol": 0.633, "RPBE": 0.511}, "barrier for hopping along the step's foot": {"r²SCAN+rVV10": 0.397, "PBEsol": 0.396, "RPBE": 0.326}, "barrier for descending by a hop": {"r²SCAN+rVV10": 0.806, "PBEsol": 0.813, "RPBE": 0.615}, "Ehrlich–Schwoebel barrier, by a hop": {"r²SCAN+rVV10": 0.094, "PBEsol": 0.087, "RPBE": 0.007}, "barrier for descending by exchange": {"r²SCAN+rVV10": 0.65, "PBEsol": 0.673, "RPBE": 0.601}, "Ehrlich–Schwoebel barrier, by exchange": {"r²SCAN+rVV10": -0.062, "PBEsol": -0.053, "RPBE": -0.008}, "energy at the step's foot, from the terrace": {"r²SCAN+rVV10": -0.552, "PBEsol": -0.533, "RPBE": -0.404}, "adsorption energy at the step's foot": {"r²SCAN+rVV10": -3.944, "PBEsol": -3.879, "RPBE": -2.896}}, "agreement_between_methods": ["The barrier for hopping along the step's foot spans 0.071 eV among these 3 methods, or 19% of their mean size.", "The adsorption energy at the step's foot spans 1.048 eV among these 3 methods, or 29% of their mean size.", "Of descent by a hop and descent by exchange, descent by exchange is lower in r²SCAN+rVV10 and PBEsol, while the two lie within 0.02 eV in RPBE.", "They agree on the sign of each energy that more than one of them gives."], "rates_per_second": {"about": "At 25, 100, 250 and 400 °C, for crossing one copy of that saddle from the site that its barrier counts from, by transition-state theory with no tunnelling or recrossing. Every method takes r²SCAN+rVV10's prefactors, which treat the adatom alone, on a held slab, as a quantum harmonic oscillator. The prefactors haven't been checked against measurements, and an error of 0.1 eV in a barrier changes a rate 49-fold at 25 °C and 5.6-fold at 400 °C.", "hopping on the terrace": {"prefactor": "3.8e12, 3.8e12, 3.8e12, 3.8e12 (from vibrations of 3.9, 3.9 and 5.2 THz at the site, and 3.6 and 5.7 THz across the saddle)", "r²SCAN+rVV10": "9.3e1, 1.3e4, 3.4e6, 7.6e7", "PBEsol": "7.7e1, 1.1e4, 3.0e6, 6.9e7", "RPBE": "8.9e3, 4.8e5, 4.6e7, 5.7e8", "fastest_over_slowest": "1.2e2, 44, 15, 8.2"}, "hopping along the step's foot": {"prefactor": "3.9e12, 3.8e12, 3.8e12, 3.8e12 (from vibrations of 3.6, 4.2 and 5.3 THz at the site, and 3.6 and 5.8 THz across the saddle)", "r²SCAN+rVV10": "7.5e5, 1.7e7, 5.7e8, 4.1e9", "PBEsol": "7.8e5, 1.7e7, 5.9e8, 4.1e9", "RPBE": "1.2e7, 1.5e8, 2.8e9, 1.4e10", "fastest_over_slowest": "16, 9.1, 4.8, 3.4"}, "descending by a hop": {"prefactor": "3.9e12, 3.9e12, 3.9e12, 3.9e12 (from vibrations of 3.8, 3.9 and 5.3 THz at the site, and 3.5 and 5.8 THz across the saddle)", "r²SCAN+rVV10": "9.3e-2, 5.1e1, 6.7e4, 3.6e6", "PBEsol": "7.1e-2, 4.1e1, 5.7e4, 3.2e6", "RPBE": "1.6e2, 1.9e4, 4.6e6, 9.7e7", "fastest_over_slowest": "2.2e3, 4.7e2, 81, 30"}, "descending by exchange": {"prefactor": "3.8e12, 3.8e12, 3.8e12, 3.8e12 (assumed to be that for hopping on the terrace, so these rates may be tenfold off or more)", "r²SCAN+rVV10": "4.0e1, 6.4e3, 2.1e6, 5.2e7", "PBEsol": "1.6e1, 3.1e3, 1.3e6, 3.5e7", "RPBE": "2.7e2, 2.9e4, 6.2e6, 1.2e8", "fastest_over_slowest": "16, 9.4, 4.9, 3.5"}}, "sites_and_saddles_in_r²SCAN+rVV10": {"terrace site": {"nearest_neighbours_A": "1 Cu at 2.37, 3 Cu at 2.38", "distance_beyond_the_edge's_row_A": -3.73, "height_over_the_edge's_row_A": 1.62, "most_displaced_atom_of_the_slab": "Cu, by 0.05 Å", "adatom's_Bader_charge_e": -0.01, "adatom's_Hirshfeld_moment_muB": 0.0, "change_in_the_work_function_eV": -0.15, "atoms_around_the_adatom_A": "Cu 0.00 0.00 0.00; Cu -1.28 -1.02 -1.72; Cu 1.29 -1.03 -1.71; Cu -1.27 1.51 -1.33; Cu 1.29 1.49 -1.33; Cu 0.01 0.50 -3.27; Cu -2.51 0.50 -3.26; Cu 0.01 -1.98 -3.65; Cu 2.52 0.50 -3.27; Cu 0.01 2.99 -2.89"}, "saddle on the terrace": {"energy_over_the_terrace_site_eV": 0.628, "nearest_neighbours_A": "1 Cu at 2.28, 1 Cu at 2.29", "distance_beyond_the_edge's_row_A": -3.74, "height_over_the_edge's_row_A": 1.88, "most_displaced_atom_of_the_slab": "Cu, by 0.07 Å", "adatom's_Bader_charge_e": 0.02, "adatom's_Hirshfeld_moment_muB": 0.0, "change_in_the_work_function_eV": -0.22, "adatom's_rough_share_of_the_motion_along_the_path": 0.94, "atoms_around_the_adatom_A": "Cu 0.00 0.00 0.00; Cu 0.00 -1.00 -2.05; Cu 0.00 1.57 -1.66; Cu -2.49 -0.94 -1.95; Cu 2.49 -0.95 -1.95; Cu 2.49 1.52 -1.58; Cu -2.49 1.53 -1.58; Cu -1.27 0.56 -3.55; Cu 1.27 0.55 -3.55; Cu 0.00 -3.44 -2.38; Cu 0.00 4.00 -1.28"}, "site at the brink": {"energy_over_the_terrace_site_eV": -0.084, "nearest_neighbours_A": "1 Ni at 2.35, 1 Cu at 2.37, 1 Cu at 2.38, 1 Cu at 2.39", "distance_beyond_the_edge's_row_A": -1.18, "height_over_the_edge's_row_A": 1.57, "most_displaced_atom_of_the_slab": "Cu, by 0.06 Å", "adatom's_Bader_charge_e": -0.01, "adatom's_Hirshfeld_moment_muB": 0.0, "change_in_the_work_function_eV": -0.16, "atoms_around_the_adatom_A": "Cu 0.00 0.00 0.00; Ni -1.22 1.40 -1.44; Cu -1.25 -1.08 -1.70; Cu 1.34 1.43 -1.35; Cu 1.32 -1.08 -1.68; Cu 0.04 0.46 -3.24; Cu 0.04 3.00 -2.77; Cu -2.48 0.46 -3.25; Cu 0.04 -2.03 -3.61; Cu 2.56 0.47 -3.24"}, "saddle of the descent by a hop": {"energy_over_the_terrace_site_eV": 0.722, "nearest_neighbours_A": "1 Ni at 2.25, 1 Cu at 2.31", "distance_beyond_the_edge's_row_A": 0.59, "height_over_the_edge's_row_A": 1.71, "most_displaced_atom_of_the_slab": "Ni, by 0.06 Å", "adatom's_Bader_charge_e": 0.02, "adatom's_Hirshfeld_moment_muB": 0.0, "change_in_the_work_function_eV": -0.26, "adatom's_rough_share_of_the_motion_along_the_path": 0.97, "atoms_around_the_adatom_A": "Cu 0.00 0.00 0.00; Ni -1.15 -0.32 -1.91; Cu 1.43 -0.33 -1.78; Cu 0.14 1.28 -3.14; Cu -1.13 -2.75 -2.11; Cu 1.40 -2.79 -2.11; Cu 0.15 -1.27 -3.67; Cu -3.63 -0.32 -1.79; Cu -2.40 1.28 -3.19"}, "saddle of the descent by exchange": {"energy_over_the_terrace_site_eV": 0.566, "nearest_neighbours_A": "1 Cu at 2.27, 1 Cu at 2.29, 1 Ni at 2.32, 1 Cu at 2.50, 1 Cu at 2.62", "distance_beyond_the_edge's_row_A": -0.86, "height_over_the_edge's_row_A": 0.97, "most_displaced_atom_of_the_slab": "Cu, by 1.16 Å, with its neighbours 1 Cu at 2.29, 1 Cu at 2.31, 1 Cu at 2.37, 1 Ni at 2.57 Å", "adatom's_Bader_charge_e": -0.03, "adatom's_Hirshfeld_moment_muB": 0.0, "change_in_the_work_function_eV": -0.03, "adatom's_rough_share_of_the_motion_along_the_path": 0.47, "atoms_around_the_adatom_A": "Cu 0.00 0.00 0.00; Cu 0.85 -1.75 -1.18; Cu 0.84 2.09 -0.44; Ni -1.84 1.10 -0.88; Cu -1.73 -1.42 -1.10; Cu -0.48 0.07 -2.58; Cu 1.96 0.04 -2.63; Ni 3.16 1.06 -0.86; Cu -0.56 2.61 -2.28; Cu 3.30 -1.41 -1.15; Cu -0.51 -2.44 -3.07; Cu 2.03 2.56 -2.36; Cu -3.03 0.07 -2.67"}, "site at the step's foot": {"energy_over_the_terrace_site_eV": -0.552, "nearest_neighbours_A": "2 Cu at 2.37, 1 Ni at 2.44, 2 Cu at 2.46", "distance_beyond_the_edge's_row_A": 2.46, "height_over_the_edge's_row_A": -0.04, "most_displaced_atom_of_the_slab": "Cu, by 0.07 Å", "adatom's_Bader_charge_e": 0.0, "adatom's_Hirshfeld_moment_muB": 0.0, "change_in_the_work_function_eV": -0.05, "atoms_around_the_adatom_A": "Cu 0.00 0.00 0.00; Cu 1.30 -0.87 -1.78; Cu -1.30 -0.88 -1.78; Ni 0.00 -2.41 -0.40; Cu -1.26 1.61 -1.37; Cu 1.26 1.61 -1.37; Cu 0.00 0.63 -3.35; Cu 2.51 -2.43 -0.32; Cu -2.51 -2.43 -0.32; Cu 0.00 -1.85 -3.74"}, "saddle along the step's foot": {"energy_over_the_terrace_site_eV": -0.155, "nearest_neighbours_A": "1 Cu at 2.26, 1 Cu at 2.45, 1 Cu at 2.49, 1 Ni at 2.55", "distance_beyond_the_edge's_row_A": 2.2, "height_over_the_edge's_row_A": 0.25, "most_displaced_atom_of_the_slab": "Cu, by 0.20 Å", "adatom's_Bader_charge_e": 0.03, "adatom's_Hirshfeld_moment_muB": 0.0, "change_in_the_work_function_eV": -0.08, "adatom's_rough_share_of_the_motion_along_the_path": 0.92, "atoms_around_the_adatom_A": "Cu 0.00 0.00 0.00; Cu -0.18 -0.60 -2.17; Cu 1.09 -2.12 -0.56; Cu -0.18 1.88 -1.62; Ni -1.38 -2.05 -0.63; Cu 2.34 -0.53 -1.95; Cu -2.69 -0.53 -1.97; Cu 2.32 1.92 -1.63; Cu -2.69 1.93 -1.65; Cu 1.10 0.94 -3.61; Cu -0.17 -3.09 -2.46; Cu -1.45 0.94 -3.61"}}, "clean_surface": {"work_function_eV": {"r²SCAN+rVV10": 4.64, "PBEsol": 4.68, "RPBE": 4.36}}, "free_atom": {"moment_muB": {"r²SCAN+rVV10": 1.0, "PBEsol": 1.0, "RPBE": 1.0}}, "run_times": ["r²SCAN+rVV10 relaxation of a bulk metal in the DFT code (1 atoms): 8 s on 8 vCPUs (AMD EPYC).", "r²SCAN+rVV10 relaxation of a clean slab (80 atoms): 1,020 s on 16 vCPUs (AMD EPYC).", "search for sites and paths on the learned potential PET-OMat-S v1.0.0 (81 atoms): 304 s on 8 vCPUs (AMD EPYC).", "r²SCAN+rVV10 single points that steer the search in the DFT code, 7 runs (81 atoms): 56 to 877 s each on 16 vCPUs (AMD EPYC, Intel Xeon).", "search for sites and paths on the learned potential PET-OMAD-S v1.0.0, corrected to the DFT points so far, 5 runs (81 atoms): 141 to 493 s each on 8 vCPUs (AMD EPYC, Intel Xeon).", "r²SCAN+rVV10 points that settle a minimum, and its search for lower states, in the DFT code, 5 runs (81 atoms): 749 to 2,227 s each on 16 vCPUs (AMD EPYC, Intel Xeon).", "r²SCAN+rVV10 points that settle a saddle, and its search for lower states, in the DFT code, 8 runs (81 atoms): 1,250 to 2,107 s each on 16 vCPUs (AMD EPYC, Intel Xeon).", "r²SCAN+rVV10 single point of a clean slab, with the search for lower states, in the DFT code (80 atoms): 1,248 s on 16 vCPUs (Intel Xeon).", "r²SCAN+rVV10 states of a free atom in the DFT code (1 atoms): 30 s on 8 vCPUs (AMD EPYC).", "r²SCAN+rVV10 single points for the adatom's vibrations in the DFT code, 6 runs (81 atoms): 277 to 540 s each on 16 vCPUs (AMD EPYC, Intel Xeon).", "PBEsol relaxation of a bulk metal in the DFT code (1 atoms): 7 s on 8 vCPUs (AMD EPYC).", "PBEsol relaxation of a clean slab, 2 runs (80 atoms): 87 to 348 s each on 16 vCPUs (AMD EPYC, Intel Xeon).", "PBEsol single point of a clean slab, with the search for lower states, in the DFT code (80 atoms): 387 s on 16 vCPUs (Intel Xeon).", "PBEsol states of a free atom in the DFT code (1 atoms): 11 s on 8 vCPUs (AMD EPYC).", "PBEsol points that settle a minimum, and its search for lower states, in the DFT code, 3 runs (81 atoms): 252 to 505 s each on 16 vCPUs (AMD EPYC, Intel Xeon).", "PBEsol points that settle a saddle, and its search for lower states, in the DFT code, 6 runs (81 atoms): 297 to 550 s each on 16 vCPUs (AMD EPYC, Intel Xeon).", "RPBE relaxation of a bulk metal in the DFT code (1 atoms): 6 s on 8 vCPUs (AMD EPYC).", "RPBE relaxation of a clean slab, 2 runs (80 atoms): 57 to 1,022 s each on 16 vCPUs (AMD EPYC, Intel Xeon).", "RPBE single point of a clean slab, with the search for lower states, in the DFT code (80 atoms): 669 s on 16 vCPUs (AMD EPYC).", "RPBE states of a free atom in the DFT code (1 atoms): 11 s on 8 vCPUs (AMD EPYC).", "RPBE points that settle a minimum, and its search for lower states, in the DFT code, 3 runs (81 atoms): 310 to 676 s each on 16 vCPUs (AMD EPYC, Intel Xeon).", "RPBE points that settle a saddle, and its search for lower states, in the DFT code, 6 runs (81 atoms): 365 to 732 s each on 16 vCPUs (AMD EPYC, Intel Xeon)."]}